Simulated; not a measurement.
{"formula": "Pb2CoTeO6", "space_group": "P-1", "property": "altermagnetism and spin splitting", "method": {"name": "r²SCAN+U (U = 2.3 eV on Co)", "program": "dft", "known_error": "Its classing of a given order agreed with a second analysis for all 137 antiferromagnets in our tests, so it is as sure as the calculated order and structure."}, "notes": ["The values leave out spin–orbit coupling.", "The remaining notes are on the crystal's structure and ground state.", "In our tests on oxides, the gap in r²SCAN with a U missed measured ones by 0.5 eV on average, and was about as often too wide as too narrow.", "r²SCAN+U can choose the wrong magnetic order, or give one to a crystal that really has none.", "With a U, an order of the d orbitals can distort a crystal far more than it really does."], "values": {"is_altermagnet": false, "largest_spin_moment_within_a_sphere_μB": 2.62}, "measured": ["Measured on Pb2CoTeO6 (monoclinic ordered double perovskite, P21/c): ordered moment 2.43 μB (for Co, 5 K, neutron powder diffraction).", "Measured on Pb2CoTeO6 (P21/c): ordered moment 2.43 μB (for Co, at 5 K, by neutron diffraction, on a powder)."], "structure": {"cell": {"a": 5.638, "b": 5.659, "c": 5.66, "alpha": 60.42, "beta": 60.98, "gamma": 60.25}, "sites": [["Pb", "2i", 0.2463, 0.2514, 0.2583], ["Co", "1a", 0, 0, 0], ["Te", "1h", 0.5, 0.5, 0.5], ["O", "2i", 0.2222, 0.3011, 0.714], ["O", "2i", 0.2459, 0.7816, 0.6952], ["O", "2i", 0.3157, 0.7347, 0.2068]], "relaxed_in": "r²SCAN+U (U = 2.3 eV on Co)", "starting_structure": "a calculated one from the Materials Project"}, "ground_state": {"method": "r²SCAN+U", "program": "dft", "energy_above_hull_meV_per_atom": 27, "magnetic_order": "antiferromagnetic"}, "notes_on_the_results": {"notes": ["In the calculated order, spins are opposed in all of the Co–Co pairs at 5.64 Å and in 1/3 at 5.66 Å. The real crystal's pattern can be another.", "It isn't an altermagnet, since a translation takes one spin's atoms to the other's, which makes the two spins' bands the same at every k-point. None of the orders that were searched is one.", "The remaining notes are on the crystal's structure and ground state.", "The crystal's relaxation began in space group C2/m with 10 atoms in the primitive cell, and didn't keep that symmetry."]}}